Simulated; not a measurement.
{"series": "The ions of P(iPr)X2, in the gas", "what_changes": "the ligand X", "about": "These values are gathered from the members' own records, and the series may have further members that aren't given here. A pair of members is compared in the methods that have both. The methods disagree on it if two put it in opposite orders, each by more than any stated margin, and it's otherwise too close to tell if one is within that margin. Signs are counted likewise. A percentage is null where the mean size is within the margin. Agreement between methods doesn't show that they're right.", "quantities": [{"quantity": "the vertical ionisation energy, in eV", "methods_and_checks": ["Single points in PySCF, in a triple-zeta basis with diffuse functions (quadruple zeta for CCSD(T)), on ωB97X-D3(BJ) structures, with a shared spin–orbit shift and, unless the value is vertical, zero-point energy. A member may never have been made. The check that follows covers only the members that are marked as within it. On 58 measured vertical ionisation energies of main-group molecules (all closed-shell, and mostly halides, hydrides and organics), ωB97M-V is off by a mean of 0.14 eV (1.3%), which passes the limit of 3% that was set beforehand, as do its trends."], "members": [{"member": "PH2(iPr) (X = H)", "note": "It's within the check.", "ωB97M-V": 9.34, "PBE0-D3(BJ)": 9.17, "r²SCAN-D4": 9.1, "B2GP-PLYP-D3(BJ)": 9.25, "CCSD(T)": 9.39}, {"member": "PMe2(iPr) (X = Me)", "note": "It's within the check.", "ωB97M-V": 8.35, "PBE0-D3(BJ)": 8.17, "r²SCAN-D4": 8.11, "B2GP-PLYP-D3(BJ)": 8.28, "CCSD(T)": 8.42}, {"member": "P(iPr)Cl2 (X = Cl)", "note": "It's within the check.", "ωB97M-V": 9.39, "PBE0-D3(BJ)": 9.2, "r²SCAN-D4": 9.05, "B2GP-PLYP-D3(BJ)": 9.32, "CCSD(T)": 9.46}], "agreement": {"margin": 0.05, "all methods": {"on_each_member's_sign": {"agree": 3, "disagree": 0}, "on_each_pair's_order": {"agree": 2, "disagree": 0, "too_close_to_tell": 1}}, "PBE0-D3(BJ) against ωB97M-V": {"on_each_member's_sign": {"agree": 3, "disagree": 0}, "on_each_pair's_order": {"agree": 2, "disagree": 0, "too_close_to_tell": 1}, "mean_difference": -0.18, "mean_absolute_difference_as_percent_of_the_mean_size": 2.0, "mean_absolute_difference_in_changes_between_members_as_percent_of_their_mean_size": 1.9}, "r²SCAN-D4 against ωB97M-V": {"on_each_member's_sign": {"agree": 3, "disagree": 0}, "on_each_pair's_order": {"agree": 2, "disagree": 0, "too_close_to_tell": 1}, "mean_difference": -0.273, "mean_absolute_difference_as_percent_of_the_mean_size": 3.0, "mean_absolute_difference_in_changes_between_members_as_percent_of_their_mean_size": 9.6}, "B2GP-PLYP-D3(BJ) against ωB97M-V": {"on_each_member's_sign": {"agree": 3, "disagree": 0}, "on_each_pair's_order": {"agree": 2, "disagree": 0, "too_close_to_tell": 1}, "mean_difference": -0.0767, "mean_absolute_difference_as_percent_of_the_mean_size": 0.8, "mean_absolute_difference_in_changes_between_members_as_percent_of_their_mean_size": 1.9}, "CCSD(T) against ωB97M-V": {"on_each_member's_sign": {"agree": 3, "disagree": 0}, "on_each_pair's_order": {"agree": 2, "disagree": 0, "too_close_to_tell": 1}, "mean_difference": 0.0633, "mean_absolute_difference_as_percent_of_the_mean_size": 0.7, "mean_absolute_difference_in_changes_between_members_as_percent_of_their_mean_size": 1.9}}}, {"quantity": "the adiabatic ionisation energy, in eV", "methods_and_checks": ["Single points in PySCF, in a triple-zeta basis with diffuse functions (quadruple zeta for CCSD(T)), on ωB97X-D3(BJ) structures, with a shared spin–orbit shift and, unless the value is vertical, zero-point energy. A member may never have been made. Each ion has the lowest form that any start reached. Other isomers weren't searched for, and may lie lower. The check that follows covers only the members that are marked as within it. On 34 measured adiabatic ionisation energies of main-group molecules (mostly small hydrides, halides and alkyls, and none of Ga, In, Sn or Zn), ωB97M-V is off by a mean of 0.16 eV (1.6%), which passes the limit of 3% that was set beforehand, as do its trends."], "members": [{"member": "PH2(iPr) (X = H)", "ωB97M-V": 8.7, "PBE0-D3(BJ)": 8.51, "r²SCAN-D4": 8.46, "B2GP-PLYP-D3(BJ)": 8.56, "CCSD(T)": 8.72}, {"member": "PMe2(iPr) (X = Me)", "ωB97M-V": 7.64, "PBE0-D3(BJ)": 7.41, "r²SCAN-D4": 7.35, "B2GP-PLYP-D3(BJ)": 7.52, "CCSD(T)": 7.69}, {"member": "P(iPr)Cl2 (X = Cl)", "ωB97M-V": 8.81, "PBE0-D3(BJ)": 8.59, "r²SCAN-D4": 8.5, "B2GP-PLYP-D3(BJ)": 8.7, "CCSD(T)": 8.84}], "agreement": {"margin": 0.05, "all methods": {"on_each_member's_sign": {"agree": 3, "disagree": 0}, "on_each_pair's_order": {"agree": 2, "disagree": 0, "too_close_to_tell": 1}}, "PBE0-D3(BJ) against ωB97M-V": {"on_each_member's_sign": {"agree": 3, "disagree": 0}, "on_each_pair's_order": {"agree": 3, "disagree": 0}, "mean_difference": -0.213, "mean_absolute_difference_as_percent_of_the_mean_size": 2.5, "mean_absolute_difference_in_changes_between_members_as_percent_of_their_mean_size": 3.4}, "r²SCAN-D4 against ωB97M-V": {"on_each_member's_sign": {"agree": 3, "disagree": 0}, "on_each_pair's_order": {"agree": 2, "disagree": 0, "too_close_to_tell": 1}, "mean_difference": -0.28, "mean_absolute_difference_as_percent_of_the_mean_size": 3.3, "mean_absolute_difference_in_changes_between_members_as_percent_of_their_mean_size": 6.0}, "B2GP-PLYP-D3(BJ) against ωB97M-V": {"on_each_member's_sign": {"agree": 3, "disagree": 0}, "on_each_pair's_order": {"agree": 3, "disagree": 0}, "mean_difference": -0.123, "mean_absolute_difference_as_percent_of_the_mean_size": 1.5, "mean_absolute_difference_in_changes_between_members_as_percent_of_their_mean_size": 2.6}, "CCSD(T) against ωB97M-V": {"on_each_member's_sign": {"agree": 3, "disagree": 0}, "on_each_pair's_order": {"agree": 3, "disagree": 0}, "mean_difference": 0.0333, "mean_absolute_difference_as_percent_of_the_mean_size": 0.4, "mean_absolute_difference_in_changes_between_members_as_percent_of_their_mean_size": 2.6}}}, {"quantity": "the peak of the total cross section for ionisation by electrons, in Å²", "methods_and_checks": ["The binary-encounter-Bethe (BEB) model, on PySCF's Hartree–Fock orbitals with its threshold moved to DFT's ionisation energy, or on G₀W₀'s levels from ωB97X-D3(BJ). Both have core potentials beyond Ne. On 13 measured peak cross sections of main-group molecules (etchants, CO2 and halides of Si, Ga, Ge and Sn), BEB on Hartree–Fock's levels is off by a mean of 1.54 Å² (20.6%), and it misses the limits that were set beforehand (20% in values, 50% in their differences, and 85% of those with the right sign). On those 13, BEB on G₀W₀'s levels is off by 22.7%, and misses the limits too. On 7 more (alcohols, oxides of nitrogen and C2H2), which are too few to judge, the two are off by 12.5% and 20.6%, or 16.1% and 19.5% with a rough value for SiMe4."], "members": [{"member": "PH2(iPr) (X = H)", "BEB on Hartree–Fock's levels": 12.4, "BEB on G₀W₀'s levels": 13.5}, {"member": "PMe2(iPr) (X = Me)", "BEB on Hartree–Fock's levels": 17.6, "BEB on G₀W₀'s levels": 19.6}, {"member": "P(iPr)Cl2 (X = Cl)", "BEB on Hartree–Fock's levels": 17.1, "BEB on G₀W₀'s levels": 19.1}], "agreement": {"BEB on G₀W₀'s levels against BEB on Hartree–Fock's levels": {"on_each_member's_sign": {"agree": 3, "disagree": 0}, "on_each_pair's_order": {"agree": 3, "disagree": 0}, "mean_difference": 1.7, "mean_absolute_difference_as_percent_of_the_mean_size": 10.8, "mean_absolute_difference_in_changes_between_members_as_percent_of_their_mean_size": 17.3}}}, {"quantity": "the mean static electronic polarisability, in Å³", "methods_and_checks": ["ωB97M-V without its VV10 term, in PySCF, with all electrons in x2c-TZVPPall and diffuse functions. The polarisability is the electronic part alone, from the dipole in small static fields. The check that follows covers only the members that are marked as within it. On 16 measured polarisabilities (of hydrides, halides, three metallocenes and OsO4), ωB97M-V is off by a mean of 0.31 Å³ (3.6%), which passes the limit of 6% that was set beforehand, as do its trends."], "members": [{"member": "PH2(iPr) (X = H)", "ωB97M-V": 10.0}, {"member": "PMe2(iPr) (X = Me)", "ωB97M-V": 13.8}, {"member": "P(iPr)Cl2 (X = Cl)", "ωB97M-V": 13.7}]}]}